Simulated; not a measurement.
{"material": "amorphous SiO₂/largely crystalline HfO₂ with an oxide layer of 75% Li and 25% Eu", "family": "dipole layers between amorphous silica and largely crystalline hafnia", "design": {"dopant": "Li", "codopant": "Eu", "share": 25}, "added_cations_1e14_per_cm2": {"Eu": 1.81, "Li": 5.44}, "method": "Learned potentials made this structure. NEP89 quenched the two films, and PET-MAD relaxed them, and then, with every mass set to 25 u, melted the middle of the stack at 5000 K, held it at 3200 K for 4.5 ps, cooled it to 1400 K in 9 ps and then to 100 K, and relaxed it. r²SCAN in VASP at 420 eV (PAW, Γ point, dipole correction) then relaxed it for up to 12 steps, towards 0.12 eV/Å. Atoms tagged 0 stayed where the potentials put them, and those tagged 2 moved as one body. A threshold shift is the vacuum step of a blank, which is the same stack with a layer of HfO₂, less this stack's. The learned potential is poor for open 4f shells, so it melted Y in place of Eu, and only the DFT relaxation tells the two apart. There Eu is trivalent, with its 4f electrons held in the core, so their levels are left out of the gap. Our DFT code has no PAW file of Eu, Gd or Yb with 4f in the core, so VASP calculated these cells. The undoped ones are our DFT code's.", "check_against_measurements": "This method missed its check: for six elements, differences between mean shifts were 0.32 V off, where 0.25 was allowed and predicting no change gives 0.44. That supports a large change's direction, and not its size. The other quantities are unchecked. No measured shift was compared for Eu. No measured shift was compared for Li.", "limits": "There is no silicon channel, gate metal or fixed charge, and the layer was put at the interface by hand. The potentials have no explicit long-range electrostatics. PET-MAD's energies favour large dipoles more than r²SCAN's do, so it probably exaggerates differences between layers. The slab's free faces can set its gap. The melt's height is fixed by an assumed volume for each oxide, which the added thickness mostly repeats.", "note": "This is one small glass. Its step scatters from glass to glass by 0.6 to 1.2 V, depending on the layer, so only the mean of many is a prediction. A state's shares are of its weight inside VASP's PAW spheres, and another division would give other shares.", "zero_of_the_shifts": "The blank only adds HfO₂ to HfO₂, which should shift nothing, yet its vacuum step lies 0.26 ± 0.05 V from that of the stack with no layer, for an unknown cause. So the zero of these shifts is unsure by about that much, and those from the blank were mostly more negative than the measured ones.", "threshold_shift_of_all_cells_V": {"mean": -0.708, "standard_error": 0.075, "cells": 128, "mean_from_the_stack_with_no_layer": -0.443}, "r2SCAN": {"vacuum_step_hafnia_less_silica_eV": -1.195, "slab_gap_eV": 4.245, "highest_filled_state_shares": {"Si": 0.01, "O": 0.97, "Hf": 0.0, "Li": 0.01, "Eu": 0.01}, "lowest_empty_state_shares": {"Si": 0.01, "O": 0.14, "Hf": 0.83, "Li": 0.0, "Eu": 0.01}, "threshold_shift_V": -0.285, "largest_force_left_eV_per_angstrom": 0.101, "dopants": {"Eu": {"effective_coordination_number": 6.5, "oxygen_bond_angstrom": 2.403, "share_of_its_oxygens_on_Si": 0.47, "share_of_its_oxygens_on_Hf": 0.67}, "Li": {"effective_coordination_number": 3.54, "oxygen_bond_angstrom": 2.037, "share_of_its_oxygens_on_Si": 0.7, "share_of_its_oxygens_on_Hf": 0.5}}, "Si_O_Si_bridges": 42, "oxygens_on_one_Si": 12, "O_O_bonds": 0}, "structure_from_the_learned_potentials": {"cell_angstrom": [10.5, 10.5, 28.0], "elements": "Si O Si O O O O O O Si O O Si O O O Si O O O Si O O O Si O O O O O Si O Si Si Si Si Si Si O O O O O Si Si O O O Si O O Si O Si Si O O Si O Si O O O O Si O O O O O Si O O Hf O O O O O O O O Hf Hf O Hf O O Hf O O O O O O O O O Hf Hf Hf Hf Hf Hf Hf O Hf O O O O O Hf Hf Hf Hf O O O Hf O O O Hf O O O Hf O O O O O Hf Hf O O O O Hf O Hf O O O O Li Eu O Li O Li Li O Li O Eu Li", "tags": "00101001100001000111111100000101000011100011011011010110011001000110111021122122111211212121211222121211122111121121221122221122221212211212122111111111111111", "positions_angstrom": [[4.132, 8.754, 5.966], [2.688, 8.373, 5.265], [7.542, 8.982, 13.497], [7.721, 10.191, 6.328], [7.677, 7.708, 12.462], [3.812, 10.216, 6.574], [1.936, 1.716, 6.085], [3.081, 10.492, 10.627], [3.708, 10.278, 14.022], [5.612, 3.394, 6.678], [0.353, 2.418, 8.175], [10.269, 0.332, 6.681], [8.254, 7.881, 8.502], [9.515, 3.058, 10.355], [8.756, 3.938, 7.937], [3.432, 5.638, 8.385], [9.342, 2.672, 8.768], [4.915, 1.732, 10.082], [1.821, 8.48, 11.61], [7.081, 3.323, 10.346], [3.247, 8.94, 10.959], [4.806, 4.105, 11.115], [8.109, 2.754, 12.668], [1.571, 6.273, 10.192], [0.407, 1.832, 6.636], [3.043, 1.366, 8.354], [9.001, 9.326, 8.485], [4.945, 4.82, 6.255], [0.233, 7.231, 5.586], [9.901, 7.492, 11.048], [9.237, 6.753, 6.025], [3.504, 7.981, 9.691], [8.638, 3.799, 6.31], [2.546, 6.866, 9.01], [3.883, 5.871, 6.83], [1.753, 7.31, 6.112], [0.915, 7.147, 11.462], [5.071, 4.746, 15.467], [2.437, 2.457, 10.795], [9.83, 2.774, 5.809], [2.514, 5.866, 5.934], [5.71, 3.415, 8.283], [9.462, 1.452, 14.387], [7.983, 1.453, 13.692], [7.04, 8.724, 6.108], [8.114, 8.55, 19.092], [7.738, 10.493, 12.907], [8.46, 1.379, 8.29], [5.555, 3.199, 9.924], [5.993, 8.738, 14.127], [4.424, 7.41, 6.855], [8.433, 6.861, 11.288], [5.634, 8.903, 5.304], [4.269, 4.011, 12.711], [8.304, 3.627, 11.313], [9.16, 6.843, 7.648], [8.917, 5.226, 5.597], [3.3, 1.457, 9.935], [7.732, 7.223, 9.879], [3.354, 1.25, 6.786], [6.888, 8.104, 7.63], [0.813, 6.385, 12.847], [7.098, 3.296, 6.013], [4.581, 2.198, 6.274], [8.854, 0.055, 7.44], [3.71, 7.52, 14.157], [4.469, 8.752, 11.996], [1.863, 7.658, 7.732], [8.437, 5.249, 11.612], [4.002, 2.536, 13.322], [4.372, 8.898, 13.622], [8.114, 7.74, 5.362], [9.22, 1.488, 22.681], [10.439, 2.925, 15.44], [8.33, 6.91, 16.897], [6.411, 1.485, 22.731], [9.221, 4.99, 22.679], [0.117, 8.374, 18.535], [1.481, 3.237, 20.92], [3.976, 8.486, 22.682], [5.476, 1.657, 18.547], [3.042, 2.982, 17.233], [2.15, 6.192, 14.318], [0.015, 10.235, 22.308], [2.947, 4.944, 12.759], [9.354, 3.139, 18.621], [3.971, 1.493, 22.677], [1.076, 7.596, 15.527], [7.849, 1.487, 21.208], [3.428, 4.944, 15.538], [4.012, 6.736, 20.722], [0.069, 1.376, 18.967], [9.227, 8.488, 22.682], [5.362, 4.69, 13.799], [2.906, 8.587, 19.056], [3.968, 4.99, 22.683], [6.41, 4.986, 22.732], [4.006, 3.244, 20.722], [9.296, 6.757, 18.602], [5.265, 6.737, 22.308], [4.337, 10.262, 18.483], [2.6, 4.988, 21.206], [1.583, 1.369, 17.606], [1.923, 4.846, 17.197], [4.211, 6.788, 18.659], [6.731, 3.237, 20.919], [0.018, 6.737, 22.304], [5.472, 3.368, 16.31], [8.043, 1.596, 18.957], [8.633, 2.897, 16.688], [0.33, 10.274, 16.983], [9.257, 3.236, 20.725], [6.927, 1.547, 16.965], [4.417, 3.36, 18.648], [7.848, 4.987, 21.208], [1.632, 8.544, 17.222], [9.26, 10.235, 20.724], [1.162, 4.988, 22.729], [8.275, 4.904, 19.025], [9.416, 10.153, 18.578], [1.161, 1.486, 22.735], [6.418, 8.488, 22.734], [6.735, 10.236, 20.916], [5.261, 3.237, 22.306], [5.447, 0.118, 16.642], [0.309, 5.63, 18.046], [6.736, 6.738, 20.921], [5.268, 10.235, 22.306], [1.484, 10.237, 20.92], [4.011, 10.234, 20.725], [2.896, 10.268, 17.031], [9.261, 6.738, 20.722], [5.34, 8.393, 18.203], [2.604, 8.488, 21.208], [2.597, 1.488, 21.209], [0.535, 3.204, 17.396], [2.925, 1.323, 19.134], [1.487, 6.739, 20.914], [0.83, 4.719, 15.228], [0.011, 3.236, 22.308], [5.373, 5.127, 18.521], [7.853, 8.487, 21.209], [1.168, 8.486, 22.731], [2.814, 6.775, 17.239], [6.858, 1.564, 14.84], [2.856, 4.896, 19.066], [9.635, 7.289, 15.407], [6.881, 8.514, 16.58], [5.866, 6.083, 15.899], [9.546, 10.262, 15.493], [8.471, 8.742, 14.778], [2.805, 1.394, 12.398], [2.152, 4.261, 11.025], [1.544, 1.801, 15.483], [6.983, 5.391, 17.382], [8.118, 10.376, 16.995], [3.968, 1.507, 15.266], [5.679, 6.641, 14.022]]}, "structure_after_r2SCAN": {"cell_angstrom": [10.5, 10.5, 28.0], "elements": "Si O Si O O O O O O Si O O Si O O O Si O O O Si O O O Si O O O O O Si O Si Si Si Si Si Si O O O O O Si Si O O O Si O O Si O Si Si O O Si O Si O O O O Si O O O O O Si O O Hf O O O O O O O O Hf Hf O Hf O O Hf O O O O O O O O O Hf Hf Hf Hf Hf Hf Hf O Hf O O O O O Hf Hf Hf Hf O O O Hf O O O Hf O O O Hf O O O O O Hf Hf O O O O Hf O Hf O O O O Li Eu O Li O Li Li O Li O Eu Li", "tags": "00101001100001000111111100000101000011100011011011010110011001000110111021122122111211212121211222121211122111121121221122221122221212211212122111111111111111", "positions_angstrom": [[4.132, 8.754, 5.966], [2.688, 8.373, 5.265], [7.793, 8.958, 13.387], [7.721, 10.191, 6.328], [7.743, 7.606, 12.429], [3.812, 10.216, 6.574], [1.936, 1.716, 6.085], [3.113, 10.455, 10.603], [4.001, 10.305, 13.842], [5.612, 3.394, 6.678], [0.353, 2.418, 8.175], [10.269, 0.332, 6.681], [8.254, 7.881, 8.502], [9.642, 3.056, 10.331], [8.756, 3.938, 7.937], [3.432, 5.638, 8.385], [9.342, 2.672, 8.768], [4.987, 1.656, 10.038], [1.975, 8.402, 11.677], [7.227, 3.095, 10.292], [3.352, 8.916, 10.94], [5.045, 4.109, 11.009], [8.287, 2.724, 12.644], [1.616, 6.245, 10.202], [0.407, 1.832, 6.636], [3.043, 1.366, 8.354], [9.001, 9.326, 8.485], [4.945, 4.82, 6.255], [0.233, 7.231, 5.586], [10.002, 7.433, 11.138], [9.237, 6.753, 6.025], [3.526, 7.972, 9.652], [8.638, 3.799, 6.31], [2.546, 6.866, 9.01], [3.883, 5.871, 6.83], [1.753, 7.31, 6.112], [1.03, 7.091, 11.516], [5.511, 4.808, 15.296], [2.578, 2.443, 10.858], [9.83, 2.774, 5.809], [2.514, 5.866, 5.934], [5.71, 3.415, 8.283], [9.82, 1.371, 14.201], [8.308, 1.374, 13.591], [7.04, 8.724, 6.108], [8.657, 8.389, 18.806], [8.027, 10.452, 12.758], [8.46, 1.379, 8.29], [5.682, 3.099, 9.88], [6.254, 8.81, 14.006], [4.424, 7.41, 6.855], [8.527, 6.789, 11.261], [5.634, 8.903, 5.304], [4.601, 4.047, 12.609], [8.405, 3.558, 11.27], [9.16, 6.843, 7.648], [8.917, 5.226, 5.597], [3.357, 1.426, 9.936], [7.814, 7.197, 9.879], [3.354, 1.25, 6.786], [6.888, 8.104, 7.63], [1.008, 6.257, 12.864], [7.098, 3.296, 6.013], [4.581, 2.198, 6.274], [8.854, 0.055, 7.44], [4.022, 7.518, 14.046], [4.669, 8.738, 11.859], [1.863, 7.658, 7.732], [8.484, 5.178, 11.538], [4.405, 2.57, 13.222], [4.652, 8.9, 13.49], [8.114, 7.74, 5.362], [9.786, 1.351, 22.426], [10.919, 2.797, 15.217], [8.942, 6.654, 16.643], [6.977, 1.349, 22.476], [9.787, 4.854, 22.424], [0.66, 8.175, 18.28], [2.047, 3.1, 20.664], [4.542, 8.35, 22.427], [6.032, 1.6, 18.324], [3.58, 2.846, 16.982], [2.514, 6.14, 14.21], [0.581, 10.098, 22.053], [3.271, 4.971, 12.643], [9.962, 3.087, 18.396], [4.537, 1.356, 22.422], [1.469, 7.538, 15.355], [8.414, 1.351, 20.953], [3.867, 4.93, 15.377], [4.578, 6.599, 20.467], [0.63, 1.244, 18.718], [9.793, 8.352, 22.427], [5.748, 4.76, 13.617], [3.411, 8.478, 18.824], [4.534, 4.854, 22.428], [6.976, 4.849, 22.477], [4.572, 3.107, 20.467], [9.853, 6.562, 18.367], [5.831, 6.6, 22.053], [4.861, 10.124, 18.291], [3.166, 4.852, 20.951], [2.13, 1.222, 17.35], [2.403, 4.647, 17.018], [4.677, 6.653, 18.424], [7.297, 3.101, 20.664], [0.584, 6.6, 22.048], [5.977, 3.472, 16.141], [8.627, 1.473, 18.761], [9.154, 2.785, 16.518], [0.895, 10.13, 16.779], [9.823, 3.099, 20.47], [7.546, 1.361, 16.898], [4.977, 3.286, 18.391], [8.414, 4.851, 20.953], [2.163, 8.45, 16.992], [9.826, 10.099, 20.469], [1.727, 4.851, 22.474], [8.752, 4.765, 18.817], [10.015, 10.006, 18.359], [1.727, 1.349, 22.48], [6.983, 8.352, 22.478], [7.3, 10.1, 20.661], [5.826, 3.101, 22.051], [6.075, -0.085, 16.593], [0.754, 5.192, 18.06], [7.302, 6.602, 20.666], [5.834, 10.099, 22.051], [2.05, 10.101, 20.665], [4.577, 10.097, 20.47], [3.469, 10.146, 16.801], [9.827, 6.602, 20.467], [5.822, 8.247, 18.117], [3.169, 8.352, 20.953], [3.163, 1.351, 20.954], [1.078, 3.002, 17.131], [3.47, 1.193, 18.888], [2.053, 6.602, 20.659], [1.296, 4.619, 15.117], [0.577, 3.099, 22.053], [5.896, 5.062, 18.326], [8.418, 8.351, 20.954], [1.733, 8.349, 22.476], [3.167, 6.617, 17.09], [7.21, 1.452, 14.779], [3.412, 4.738, 18.829], [10.067, 7.169, 15.097], [7.425, 8.311, 16.536], [6.284, 6.166, 15.733], [10.072, 10.113, 15.241], [8.826, 8.665, 14.571], [3.09, 1.344, 12.513], [2.342, 4.265, 11.009], [1.987, 1.673, 15.22], [7.519, 5.144, 17.148], [8.744, 10.257, 16.799], [4.649, 1.468, 15.133], [6.131, 6.702, 13.769]]}, "run_times": ["melt and quench of 2 cells with the learned potential PET-MAD, 64 runs (158 atoms): 2,385 to 8,023 s each on 4 vCPUs (AMD EPYC, Intel Xeon).", "r²SCAN relaxation in VASP, 128 runs (158 atoms): 841 to 3,343 s each on 16 vCPUs (AMD EPYC, Intel Xeon).", "HSE06 single point in VASP, 4 runs (158 atoms): 1,158 to 1,667 s each on 16 vCPUs (AMD EPYC, Intel Xeon)."]}